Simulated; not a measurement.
{"formula": "Tm(SeO3)F", "space_group": "P2_1/c", "property": "orbital make-up of the electronic states", "method": {"name": "r²SCAN, with Löwdin's projections of the states", "program": "our DFT code", "known_error": "In our tests on 61 crystals, our DFT code and VASP agreed within 0.05 eV on a centre and 1 point on a share nine times in ten, but another choice of orbitals often changes a share by 10 to 60% of itself, and typically moves a centre by 0.1 eV, or by 0.3 for an early metal's d and 0.7 for a metal's p."}, "notes": ["Our DFT code projects the states on free atoms' orbitals, made orthogonal by Löwdin's method, and our own script averages over energy, so counts and shares are approximate.", "A shell's centre is the mean energy of the middle 80% of its filled states, over all its element's atoms, and its marks are the means around their 10% and 90% points. Its count includes its share of the bonds, so a formally empty shell has one too.", "What a shell has below the lowest energy that is counted, as in the 2s bands of N, O and F, is left out, so its count can be short.", "Energies are from the valence-band top, and states are counted down to −12 eV. A shell may have gaps between its marks, so its centre is a mean and needn't be a level. Weight in a distant band can pull a mark far out, and the centre too.", "The shares of the highest filled and the lowest empty state are means over any states that are degenerate with them. Those within 0.3 eV can differ, since a flatter band nearby can outweigh that state.", "The rest of the states lies in shells that aren't named, such as most elements' outer s, or in no orbital, as between the atoms. Most metals' empty p shells aren't projected on, so their neighbours' counts and shares take in part of that weight.", "The d shell of Tm is wide enough to take in part of the neighbours' states, so its weight in the filled states can be too high.", "These states are calculated without spin–orbit coupling, which would split Se 4p.", "The remaining notes are on the crystal's structure and ground state.", "Tm is calculated as trivalent, with its 4f electrons held in the core, so their moment and levels are left out. Its PAW file is pslibrary's, regenerated with an added f projector that was set by agreement with VASP.", "Tm's empty 4f level may really lie below the conduction band, and narrow the gap.", "The gap in r²SCAN is usually too narrow, unless a real 4f level lies inside it."], "structure": {"cell": {"a": 6.498, "b": 6.839, "c": 7.062, "beta": 98.35}, "sites": [["Tm", "4e", 0.1368, 0.1415, 0.3249], ["Se", "4e", 0.3534, 0.6193, 0.2902], ["O", "4e", 0.1744, 0.0306, 0.6481], ["O", "4e", 0.1775, 0.6919, 0.7793], ["O", "4e", 0.4814, 0.185, 0.3612], ["F", "4e", 0.162, 0.1194, 0.0258]], "relaxed_in": "r²SCAN", "starting_structure": "a calculated one from the Materials Project"}, "values": {"filled_shells": {"Tm 5d": {"electrons_per_atom": 1.1, "centre_eV": -3.69, "lower_mark_eV": -6.3, "upper_mark_eV": -1.3}, "Se 4p": {"electrons_per_atom": 2.1, "centre_eV": -4.72, "lower_mark_eV": -6.0, "upper_mark_eV": -1.0}, "O 2p": {"electrons_per_atom": 4.9, "centre_eV": -2.63, "lower_mark_eV": -5.9, "upper_mark_eV": -0.7}, "F 2p": {"electrons_per_atom": 5.6, "centre_eV": -3.52, "lower_mark_eV": -4.7, "upper_mark_eV": -2.2}}, "shares_within_0.3_eV_of_the_valence_band_top_percent": {"O 2p": 67, "Se 4p": 14, "Tm 5d": 2, "F 2p": 2, "the rest": 15}, "shares_within_0.3_eV_of_the_conduction_band_bottom_percent": {"Se 4p": 53, "O 2p": 19, "Tm 5d": 12, "F 2p": 1, "the rest": 16}, "shares_of_the_highest_filled_state_percent": {"O 2p": 65, "Se 4p": 14, "Tm 5d": 3, "F 2p": 2, "the rest": 16}, "shares_of_the_lowest_empty_state_percent": {"Se 4p": 53, "O 2p": 16, "Tm 5d": 13, "F 2p": 1, "the rest": 17}}, "ground_state": {"method": "r²SCAN", "program": "our DFT code", "energy_above_hull_meV_per_atom": 0, "magnetic_order_without_4f_moments": "none"}, "run_times": {"this_property": ["Our DFT code, r²SCAN single point with density of states (24 atoms, 4×4×4 k-mesh, 576-point k-mesh for the density of states): 34 s on 16 vCPUs (AMD EPYC)."]}}